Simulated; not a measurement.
{"formula": "BaLaCuTeS2", "space_group": "Cmcm", "property": "infrared spectrum", "method": {"name": "r²SCAN+rVV10, from the harmonic vibrations at Γ and the Born charges, with the response to a field in r²SCAN", "program": "dft", "known_error": "In our tests of r²SCAN on 200 measured infrared and Raman lines of 41 crystals, half of the frequencies were within 1.6% and nine in ten within 7%, soft ones worst, but no intensity was compared with a measurement."}, "notes": ["By symmetry, the optical modes are 5Ag + 4B1g + B2g + 5B3g, seen in Raman spectra alone; 6B1u + 6B2u + 4B3u, seen in infrared spectra alone; and 2Au, seen in neither.", "Only a few kinds of bond are examined in naming a mode's motion, so it may also stretch others.", "The lines are at their harmonic, transverse frequencies. Stability away from Γ wasn't calculated. Intensities are areas, averaged over directions and for a mole of the formula as it's written. A relative one has the largest as 100, and is null where symmetry forbids the line. Brackets give the direction of the field that is absorbed. Only the main shares of the kinetic energy are given.", "The values leave out spin–orbit coupling.", "The remaining notes are on the crystal's structure and ground state.", "r²SCAN+rVV10 puts Cu's and Ag's filled d levels too high, so such a compound's gap is typically 0.6 to 1.1 eV too narrow, and can close."], "values": {"infrared_active_lines": 16, "strongest_line_cm-1": 193, "its_intensity_km_per_mol": 726, "total_intensity_km_per_mol": 1821, "highest_polar_longitudinal_frequency_cm-1": 279, "lines": [{"frequency_cm-1": 29, "symmetry": "B1u (∥ c)", "relative_intensity": 0, "raman_active": false, "kinetic_energy": "La 38%, Ba 34%, Te 19%"}, {"frequency_cm-1": 48, "symmetry": "B1g", "relative_intensity": null, "raman_active": true, "kinetic_energy": "Te 41%, Ba 31%, Cu 26%"}, {"frequency_cm-1": 56, "symmetry": "Ag", "relative_intensity": null, "raman_active": true, "kinetic_energy": "Ba 34%, Te 33%, Cu 26%"}, {"frequency_cm-1": 61, "symmetry": "Au", "relative_intensity": null, "raman_active": false, "kinetic_energy": "La 88%"}, {"frequency_cm-1": 61, "symmetry": "B3g", "relative_intensity": null, "raman_active": true, "kinetic_energy": "Ba 74%"}, {"frequency_cm-1": 70, "symmetry": "B3u (∥ a)", "relative_intensity": 3, "raman_active": false, "kinetic_energy": "La 50%, Cu 25%, Te 21%"}, {"frequency_cm-1": 86, "symmetry": "B1g", "relative_intensity": null, "raman_active": true, "kinetic_energy": "Ba 65%, Cu 22%"}, {"frequency_cm-1": 88, "symmetry": "B1u (∥ c)", "relative_intensity": 8, "raman_active": false, "kinetic_energy": "Cu 61%, S 16%", "motion": "shifts CuS₂ groups"}, {"frequency_cm-1": 88, "symmetry": "B3u (∥ a)", "relative_intensity": 2, "raman_active": false, "kinetic_energy": "Ba 70%"}, {"frequency_cm-1": 93, "symmetry": "B2u (∥ b)", "relative_intensity": 7, "raman_active": false, "kinetic_energy": "Cu 30%, La 22%, Ba 20%"}, {"frequency_cm-1": 94, "symmetry": "B3g", "relative_intensity": null, "raman_active": true, "kinetic_energy": "Cu 64%, Ba 22%"}, {"frequency_cm-1": 105, "symmetry": "Ag", "relative_intensity": null, "raman_active": true, "kinetic_energy": "Ba 64%, Cu 21%"}, {"frequency_cm-1": 111, "symmetry": "B2u (∥ b)", "relative_intensity": 6, "raman_active": false, "kinetic_energy": "La 45%, Ba 43%"}, {"frequency_cm-1": 112, "symmetry": "B1u (∥ c)", "relative_intensity": 0, "raman_active": false, "kinetic_energy": "La 54%, Ba 31%"}, {"frequency_cm-1": 126, "symmetry": "B3g", "relative_intensity": null, "raman_active": true, "kinetic_energy": "Te 96%"}, {"frequency_cm-1": 127, "symmetry": "B2u (∥ b)", "relative_intensity": 3, "raman_active": false, "kinetic_energy": "La 44%, Cu 24%"}, {"frequency_cm-1": 130, "symmetry": "B1g", "relative_intensity": null, "raman_active": true, "kinetic_energy": "Cu 52%, Te 46%", "motion": "stretches Cu–Te"}, {"frequency_cm-1": 130, "symmetry": "B3u (∥ a)", "relative_intensity": 6, "raman_active": false, "kinetic_energy": "Cu 51%, Te 48%", "motion": "stretches Cu–Te"}, {"frequency_cm-1": 141, "symmetry": "Ag", "relative_intensity": null, "raman_active": true, "kinetic_energy": "Te 56%, Cu 41%", "motion": "stretches Cu–Te"}, {"frequency_cm-1": 146, "symmetry": "B1u (∥ c)", "relative_intensity": 24, "raman_active": false, "kinetic_energy": "Te 50%, La 49%"}, {"frequency_cm-1": 152, "symmetry": "B2u (∥ b)", "relative_intensity": 7, "raman_active": false, "kinetic_energy": "La 40%, Te 40%"}, {"frequency_cm-1": 191, "symmetry": "Au", "relative_intensity": null, "raman_active": false, "kinetic_energy": "S 88%", "motion": "turns CuS₂ groups"}, {"frequency_cm-1": 193, "symmetry": "B3u (∥ a)", "relative_intensity": 100, "raman_active": false, "kinetic_energy": "S 84%"}, {"frequency_cm-1": 198, "symmetry": "B1u (∥ c)", "relative_intensity": 48, "raman_active": false, "kinetic_energy": "S 78%, La 18%", "motion": "turns CuS₂ groups"}, {"frequency_cm-1": 208, "symmetry": "B2g", "relative_intensity": null, "raman_active": true, "kinetic_energy": "S 100%", "motion": "turns CuS₂ groups"}, {"frequency_cm-1": 210, "symmetry": "B1g", "relative_intensity": null, "raman_active": true, "kinetic_energy": "S 97%"}, {"frequency_cm-1": 228, "symmetry": "B1u (∥ c)", "relative_intensity": 3, "raman_active": false, "kinetic_energy": "S 74%, Cu 22%", "motion": "stretches Cu–S antisymmetrically"}, {"frequency_cm-1": 233, "symmetry": "B2u (∥ b)", "relative_intensity": 27, "raman_active": false, "kinetic_energy": "S 78%", "motion": "stretches Cu–S symmetrically"}, {"frequency_cm-1": 233, "symmetry": "B3g", "relative_intensity": null, "raman_active": true, "kinetic_energy": "S 77%, Cu 20%", "motion": "stretches Cu–S antisymmetrically"}, {"frequency_cm-1": 237, "symmetry": "Ag", "relative_intensity": null, "raman_active": true, "kinetic_energy": "S 87%", "motion": "stretches Cu–S symmetrically"}, {"frequency_cm-1": 239, "symmetry": "B3g", "relative_intensity": null, "raman_active": true, "kinetic_energy": "S 96%", "motion": "turns CuS₂ groups"}, {"frequency_cm-1": 260, "symmetry": "Ag", "relative_intensity": null, "raman_active": true, "kinetic_energy": "S 99%", "motion": "bends CuS₂ groups"}, {"frequency_cm-1": 266, "symmetry": "B2u (∥ b)", "relative_intensity": 8, "raman_active": false, "kinetic_energy": "S 85%"}]}, "structure": {"cell": {"a": 4.226, "b": 14.329, "c": 11.583}, "sites": [["Ba", "4c", 0, 0.2204, 0.25], ["La", "4a", 0, 0, 0], ["Cu", "4c", 0, 0.5228, 0.25], ["Te", "4c", 0, 0.9098, 0.25], ["S", "8f", 0, 0.3813, 0.587]], "relaxed_in": "r²SCAN+rVV10", "starting_structure": "a calculated one from the Open Quantum Materials Database"}, "ground_state": {"method": "r²SCAN+rVV10", "program": "dft", "energy_above_hull_meV_per_atom": 66, "magnetic_order": "none"}, "notes_on_the_results": {"notes": ["The Born charges, as means over directions and each element's atoms, are 2.85 for Ba, 3.86 for La, 0.35 for Cu, −2.15 for Te and −2.45 for S. A line's dipole needn't follow from the mean Born charges, since their principal values run from 1.97 to 3.61 for Ba, from 1.96 to 5.14 for La, from −2.71 to −1.83 for Te and from −3.05 to −1.61 for S."]}, "run_times": {"this_property": ["r²SCAN+rVV10 finite-difference Γ-point phonons with their ground state (12 atoms, 80 k-points): 83 s on 16 vCPUs (AMD EPYC).", "r²SCAN DFPT permittivity and Born charges with their ground state (12 atoms, 80 k-points, 240-point k-mesh for the density and further k-points of its own for the field's response): 93 s on 16 vCPUs (AMD EPYC).", "Together these used 47 vCPU-minutes."]}}